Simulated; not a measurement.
{"formula": "ReP3", "space_group": "Pnma", "property": "Seebeck coefficient against doping and temperature", "of": {"carriers": "electrons"}, "method": {"name": "Boltzmann equation at a constant relaxation time, on r²SCAN's bands with spin–orbit coupling", "program": "The DFT code and BoltzTraP2 26.3.1", "known_error": "In our tests on six undoped semimetals at 300 K, it had the wrong sign in four, and missed the measured coefficients by 9 to 177 μV/K. In later tests with the DFT code on ScAs and WSi₂, whose bands overlap by over 1 eV, it had the right signs, and missed their small coefficients by up to 7 μV/K. In our tests on 18 doped crystals with gaps under 1 eV in r²SCAN, it missed 76 measured coefficients by 24 μV/K in the median, and nine in ten by under 100. Our checks add no k-points between the lines that a note describes, so a value can occasionally be off by several times what they show, above all where many bands cross near an edge, as in a supercell."}, "notes": ["Each mass is that of one parabolic band with as many electrons and the same conductivity or Seebeck coefficient. Those are of the electrons alone, and count the undoped crystal's own among them.", "The values without an axis are for grains of all orientations side by side.", "While one sign of carrier conducts, the coefficient depends on how the relaxation time changes with energy, and not on its length. The second set of values has scattering in proportion to the density of states, which in doped crystals missed measurements by more, nearly always falling short, and sometimes had the wrong sign.", "Doping only moves the Fermi level in the static crystal's bands, which is crude at 10²¹ per cm³. Phonon drag and polarons are left out, and whether the crystal can be so doped or so heated isn't calculated.", "The remaining notes are on the crystal's structure and ground state.", "The ground state's two gaps alone don't show whether spin–orbit coupling has inverted the bands.", "With spin–orbit coupling a gap in r²SCAN is usually too narrow, unless the bands are inverted, so it needn't be nearer the real one than the gap without."], "caution": "Some of these results are doubtful; see the notes after them.", "values": {"net_doping_per_cm3": [1e+18, 1e+19, 1e+20, 1e+21], "seebeck_coefficient_microvolt_per_K": {"300 K": [-128, -300, -187, -93], "600 K": [-44, -103, -271, -146], "900 K": [-53, -66, -174, -180]}, "seebeck_coefficient_with_scattering_by_density_of_states_microvolt_per_K": {"300 K": [132, -139, -37, -44], "600 K": [83, 79, -29, -63], "900 K": [51, 51, 33, -74]}, "seebeck_coefficient_by_axis_microvolt_per_K": {"a": {"300 K": [-116, -257, -130, -52], "600 K": [3, -42, -195, -89], "900 K": [-2, -11, -93, -114]}, "b": {"300 K": [-193, -444, -293, -123], "600 K": [-188, -253, -351, -177], "900 K": [-157, -172, -269, -208]}, "c": {"300 K": [-122, -334, -206, -87], "600 K": [7, -57, -268, -142], "900 K": [8, -6, -129, -174]}}, "conductivity_over_relaxation_time_1e18_per_ohm_m_s": {"300 K": [0.15, 0.51, 3.8, 26], "600 K": [1.3, 1.3, 3.1, 23], "900 K": [3.8, 3.8, 4.5, 22]}, "conductivity_over_relaxation_time_by_axis_1e18_per_ohm_m_s": {"a": {"300 K": [0.29, 0.96, 5.9, 21], "600 K": [1.8, 1.8, 3.4, 17], "900 K": [3.9, 3.9, 4.2, 14]}, "b": {"300 K": [0.062, 0.22, 2.5, 34], "600 K": [0.99, 1.1, 3.3, 34], "900 K": [4.0, 4.1, 5.5, 34]}, "c": {"300 K": [0.099, 0.34, 2.9, 21], "600 K": [1.2, 1.1, 2.5, 19], "900 K": [3.6, 3.6, 3.9, 17]}}, "undoped_seebeck_coefficient_microvolt_per_K": {"300 K": 5, "600 K": -37, "900 K": -51}, "undoped_seebeck_coefficient_with_scattering_by_density_of_states_microvolt_per_K": {"300 K": 168, "600 K": 83, "900 K": 52}, "undoped_seebeck_coefficient_by_axis_microvolt_per_K": {"a": {"300 K": 5, "600 K": 8, "900 K": -1}, "b": {"300 K": -28, "600 K": -180, "900 K": -155}, "c": {"300 K": 27, "600 K": 14, "900 K": 9}}, "undoped_conductivity_over_relaxation_time_1e18_per_ohm_m_s": {"300 K": 0.15, "600 K": 1.3, "900 K": 3.8}, "undoped_conductivity_over_relaxation_time_by_axis_1e18_per_ohm_m_s": {"a": {"300 K": 0.28, "600 K": 1.8, "900 K": 3.9}, "b": {"300 K": 0.063, "600 K": 0.99, "900 K": 4.0}, "c": {"300 K": 0.1, "600 K": 1.2, "900 K": 3.6}}, "undoped_carriers_of_each_sign_per_cm3": {"300 K": 1.1e+18, "600 K": 1.9e+19, "900 K": 7.6e+19}, "fermi_level_above_the_conduction_band_bottom_eV": {"300 K": [-0.07, -0.02, 0.05, 0.15], "600 K": [-0.11, -0.1, -0.02, 0.13], "900 K": [-0.13, -0.13, -0.08, 0.1]}, "conductivity_mass_in_electron_masses": {"300 K": [0.55, 0.58, 0.75, 1.1], "600 K": [0.95, 0.95, 1.0, 1.2], "900 K": [1.2, 1.2, 1.2, 1.3]}, "seebeck_mass_in_electron_masses": {"300 K": [1.1, 1.2, 1.8, 3.3], "600 K": [2.4, 2.4, 2.5, 3.0], "900 K": [2.7, 2.7, 2.7, 2.8]}, "highest_power_factor_over_relaxation_time_1e10_W_per_m_K2_s": {"300 K": 24, "600 K": 50, "900 K": 70}, "doping_at_that_power_factor_per_cm3": {"300 K": 6e+20, "600 K": 9e+20, "900 K": 1e+21}, "seebeck_coefficient_at_that_power_factor_microvolt_per_K": {"300 K": -117, "600 K": -154, "900 K": -180}, "gap_of_these_bands_eV": 0.11}, "structure": {"cell": {"a": 15.386, "b": 3.147, "c": 5.13}, "sites": [["Re", "4c", 0.1502, 0.25, 0.1505], ["P", "4c", 0.0129, 0.25, 0.3536], ["P", "4c", 0.2934, 0.25, 0.9789], ["P", "4c", 0.3821, 0.25, 0.323]], "relaxed_in": "r²SCAN", "starting_structure": "a calculated one from the Materials Project"}, "ground_state": {"method": "r²SCAN", "program": "dft", "energy_above_hull_meV_per_atom": 13, "magnetic_order": "none"}, "notes_on_the_results": {"notes": ["The undoped crystal's own electrons and holes change the coefficient by 10 μV/K or more up to 10¹⁹ per cm³ at 300 K, up to 10²⁰ at 600 K and up to 10²⁰ at 900 K, and the second set's often at heavier doping and lower temperature too. Those values hang on the gap, and on giving electrons and holes the same relaxation time. r²SCAN usually makes a gap too narrow. HSE06 gives these bands a gap of 0.39 eV.", "The bands have a gap of 0.11 eV, against a gap of 0.24 eV without spin–orbit coupling. A narrow gap or an overlap can change much with the method, and these results with it.", "The sums count the calculated bands' states within 1.2 eV of the band edges, with BoltzTraP2's limit on the Fermi function's argument (fd._FD_XMAX) set to 60. For the second set, our script finds the mean squared velocity at each energy in bins of 0.005 meV, on up to eight randomly shifted k-meshes.", "BoltzTraP2 interpolated the bands from 902 k-points that symmetry leaves distinct, and misses further points near the edges by about 1 meV. The crystal's lattice planes lie up to 15.4 Å apart, so each k-point near a band edge was put on a line of 16 across the zone, at right angles to those planes. As a check, the sums were repeated with lines of half as many, and with a Fourier series that is smoother from one line to the next, and on a coarser mesh of the interpolated bands, each time with other random shifts. That changes the given tables of Seebeck coefficients and conductivities by 2% or less, with a coefficient's size taken as at least 86 μV/K and at most 500.", "The undoped values hang on the gap, and the coefficient above all on the assumption that electrons and holes have the same relaxation time. At 600 and 900 K the two sets disagree even in its sign, so the bands alone don't settle it.", "The highest power factor is sought among the dopings of 10¹⁷ to 10²¹ per cm³ that give the coefficient the carriers' own sign, and leave the Fermi level within 0.5 eV of the gap. At 900 K it is still rising at one of those limits.", "The remaining notes are on the crystal's structure and ground state.", "In r²SCAN, a gap as narrow as this crystal's is often half the real one, or less."]}, "run_times": {"this_property": ["r²SCAN+SOC single point with band energies, 4 runs (16 atoms, 80 k-points): from 21 s (bands at 21 k-points) to 68 s (bands at 106 k-points) on 16 vCPUs (Intel Xeon), summing to 2.8 min.", "r²SCAN+SOC single point with band energies, 3 runs (16 atoms, 80 k-points): from 45 s (bands at 220 k-points) to 4.0 min (bands at 221 k-points) on 16 vCPUs (Intel Xeon), summing to 5.6 min.", "BoltzTraP2, band interpolation and Boltzmann transport, 4 runs (16 atoms, 9 bands): from 25 s (544 irreducible k-points) to 43 s (902 irreducible k-points) on 4 vCPUs (AMD EPYC), summing to 2.0 min.", "Together these used 2.4 vCPU-hours."]}}